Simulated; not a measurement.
{"material": "amorphous SiO₂/largely crystalline HfO₂ with an oxide layer of 75% Yb and 25% Ta", "family": "dipole layers between amorphous silica and largely crystalline hafnia", "design": {"dopant": "Yb", "codopant": "Ta", "share": 25}, "added_cations_1e14_per_cm2": {"Ta": 1.81, "Yb": 5.44}, "method": "Learned potentials made this structure. NEP89 quenched the two films, and PET-MAD relaxed them, and then, with every mass set to 25 u, melted the middle of the stack at 5000 K, held it at 3200 K for 4.5 ps, cooled it to 1400 K in 9 ps and then to 100 K, and relaxed it. r²SCAN in VASP at 420 eV (PAW, Γ point, dipole correction) then relaxed it for up to 12 steps, towards 0.12 eV/Å. Atoms tagged 0 stayed where the potentials put them, and those tagged 2 moved as one body. A threshold shift is the vacuum step of a blank, which is the same stack with a layer of HfO₂, less this stack's. The learned potential is poor for open 4f shells, so it melted Lu in place of Yb, and only the DFT relaxation tells the two apart. There Yb is trivalent, with its 4f electrons held in the core, so their levels are left out of the gap. Our DFT code has no PAW file of Eu, Gd or Yb with 4f in the core, so VASP calculated these cells. The undoped ones are our DFT code's.", "check_against_measurements": "This method missed its check: for six elements, differences between mean shifts were 0.32 V off, where 0.25 was allowed and predicting no change gives 0.44. That supports a large change's direction, and not its size. The other quantities are unchecked. No measured shift was compared for Yb.", "limits": "There is no silicon channel, gate metal or fixed charge, and the layer was put at the interface by hand. The potentials have no explicit long-range electrostatics. PET-MAD's energies favour large dipoles more than r²SCAN's do, so it probably exaggerates differences between layers. The slab's free faces can set its gap. The melt's height is fixed by an assumed volume for each oxide, which the added thickness mostly repeats.", "note": "This is one small glass. Its step scatters from glass to glass by 0.6 to 1.2 V, depending on the layer, so only the mean of many is a prediction. A state's shares are of its weight inside VASP's PAW spheres, and another division would give other shares.", "zero_of_the_shifts": "The blank only adds HfO₂ to HfO₂, which should shift nothing, yet its vacuum step lies 0.26 ± 0.05 V from that of the stack with no layer, for an unknown cause. So the zero of these shifts is unsure by about that much, and those from the blank were mostly more negative than the measured ones.", "threshold_shift_of_all_cells_V": {"mean": 0.003, "standard_error": 0.075, "cells": 128, "mean_from_the_stack_with_no_layer": 0.268}, "r2SCAN": {"vacuum_step_hafnia_less_silica_eV": -1.756, "slab_gap_eV": 4.1, "highest_filled_state_shares": {"Si": 0.01, "O": 0.89, "Hf": 0.0, "Yb": 0.09, "Ta": 0.0}, "lowest_empty_state_shares": {"Si": 0.0, "O": 0.14, "Hf": 0.84, "Yb": 0.0, "Ta": 0.02}, "threshold_shift_V": -0.085, "largest_force_left_eV_per_angstrom": 0.636, "dopants": {"Ta": {"effective_coordination_number": 5.37, "oxygen_bond_angstrom": 1.951, "share_of_its_oxygens_on_Si": 0.09, "share_of_its_oxygens_on_Hf": 0.91}, "Yb": {"effective_coordination_number": 5.29, "oxygen_bond_angstrom": 2.175, "share_of_its_oxygens_on_Si": 0.39, "share_of_its_oxygens_on_Hf": 0.61}}, "Si_O_Si_bridges": 42, "oxygens_on_one_Si": 12, "O_O_bonds": 0}, "structure_from_the_learned_potentials": {"cell_angstrom": [10.5, 10.5, 29.0], "elements": "Si O O O O Si Si O O O Si O Si O O Si Si O Si Si O O O O O O O Si O O Si O O O O O O O Si O Si Si O O Si O Si O O O O Si O O O O Si O O O Si O O Si O O Si O O Si Si Si O O O O Hf O O Hf Hf O O O O O Hf O O O O O Hf O O O Hf O O O O O O Hf O O Hf Hf Hf O O O O O Hf O O Hf Hf Hf O O Hf O O Hf O O O O Hf Hf O O Hf O Hf O Hf Hf O Hf Hf O Yb Yb O O Yb Yb O O Yb O Yb O O O O O Ta O O O Ta O", "tags": "1111101001001000110101010100110100111100100110101001001000011110010110111121112112111211121211222122111121221212211111122222212121221122221222221111111111111111111111", "positions_angstrom": [[1.649, 5.441, 13.041], [6.995, 9.197, 11.938], [2.895, 8.767, 10.401], [8.93, 8.26, 17.962], [6.868, 3.533, 13.466], [1.683, 9.349, 5.821], [9.185, 6.888, 9.52], [3.358, 4.165, 8.417], [4.925, 0.256, 5.579], [8.748, 8.234, 10.335], [9.61, 0.079, 6.006], [5.833, 0.377, 8.046], [4.015, 1.372, 11.174], [0.012, 7.313, 8.698], [5.95, 8.423, 5.249], [5.747, 9.278, 8.315], [8.466, 2.035, 9.982], [0.604, 4.495, 12.21], [7.364, 8.308, 6.094], [6.41, 2.25, 12.521], [2.105, 6.207, 7.665], [0.902, 6.261, 14.22], [8.967, 1.576, 5.828], [1.091, 1.82, 14.778], [4.511, 8.769, 7.37], [5.714, 8.613, 9.745], [7.072, 8.589, 7.677], [4.584, 9.181, 5.776], [8.647, 0.409, 10.286], [8.742, 2.215, 14.78], [1.116, 0.447, 8.126], [4.828, 2.441, 12.081], [8.209, 4.13, 6.518], [3.106, 8.949, 5.098], [3.98, 6.961, 16.143], [2.309, 6.637, 12.117], [7.28, 2.364, 11.096], [5.028, 0.11, 11.127], [8.014, 2.541, 6.75], [8.266, 6.064, 8.418], [5.355, 6.986, 16.887], [0.682, 6.831, 7.293], [0.907, 7.991, 6.215], [0.999, 9.197, 12.0], [5.529, 9.102, 11.252], [1.533, 2.036, 8.111], [8.516, 9.584, 11.241], [8.243, 2.182, 8.321], [1.338, 4.868, 9.773], [2.145, 10.183, 7.133], [6.48, 2.259, 6.342], [1.888, 9.938, 10.97], [10.131, 0.107, 7.563], [10.202, 5.732, 6.637], [6.594, 2.785, 16.137], [7.892, 6.78, 5.924], [8.597, 5.654, 6.868], [3.987, 2.076, 7.151], [8.492, 9.428, 5.686], [9.513, 5.755, 10.634], [0.038, 4.484, 10.687], [3.65, 6.344, 9.934], [9.727, 3.082, 10.325], [5.31, 1.259, 6.783], [0.48, 10.253, 5.127], [3.668, 1.956, 9.721], [3.064, 2.584, 8.349], [1.143, 10.49, 9.653], [4.662, 7.932, 11.982], [2.675, 5.5, 8.984], [3.346, 7.396, 11.142], [7.542, 3.357, 14.924], [1.876, 8.404, 18.069], [7.336, 2.871, 19.523], [1.947, 9.429, 22.088], [1.983, 3.253, 18.405], [7.244, 9.592, 18.319], [5.527, 5.694, 18.017], [8.946, 9.429, 22.087], [3.678, 9.575, 18.516], [1.867, 7.053, 19.772], [3.698, 9.103, 23.901], [1.998, 0.412, 18.229], [0.74, 3.712, 16.272], [0.258, 0.294, 20.197], [1.943, 1.456, 21.887], [0.236, 4.528, 18.232], [0.19, 5.595, 20.095], [3.894, 5.453, 20.179], [5.446, 4.177, 22.087], [0.106, 2.856, 19.881], [8.947, 4.181, 22.09], [5.522, 6.886, 19.838], [3.922, 9.881, 16.547], [3.696, 1.41, 23.841], [0.196, 6.662, 23.851], [3.698, 0.042, 22.37], [8.605, 5.408, 18.288], [7.197, 6.661, 23.846], [1.948, 4.18, 22.085], [1.429, 8.775, 15.169], [7.122, 0.368, 20.251], [2.764, 4.47, 13.66], [5.483, 1.735, 19.815], [0.199, 3.851, 23.9], [7.129, 5.653, 20.316], [5.446, 7.956, 23.477], [0.196, 0.044, 22.371], [7.182, 3.99, 17.8], [7.195, 3.851, 23.902], [3.683, 2.827, 20.05], [0.196, 9.104, 23.9], [8.944, 1.457, 21.89], [3.731, 0.312, 20.207], [2.561, 3.31, 15.221], [7.08, 10.049, 16.263], [5.494, 0.408, 18.278], [8.968, 1.729, 19.802], [8.845, 6.877, 19.729], [8.946, 7.957, 23.477], [8.948, 6.708, 21.893], [3.698, 6.66, 23.849], [5.446, 2.705, 23.476], [5.444, 1.456, 21.89], [0.196, 1.41, 23.843], [1.899, 1.75, 19.801], [7.195, 9.102, 23.901], [7.198, 8.141, 19.844], [5.444, 6.704, 21.893], [0.107, 8.124, 19.921], [8.947, 2.705, 23.476], [1.946, 7.958, 23.48], [0.135, 6.177, 17.079], [5.293, 3.189, 18.291], [0.197, 5.296, 22.378], [5.448, 9.427, 22.085], [3.698, 5.294, 22.375], [7.197, 1.41, 23.847], [0.129, 9.617, 18.498], [7.197, 5.293, 22.375], [1.945, 6.708, 21.896], [1.947, 2.706, 23.473], [7.198, 0.044, 22.373], [3.696, 3.852, 23.9], [7.626, 9.655, 14.181], [1.921, 6.969, 16.217], [3.561, 4.245, 16.625], [9.189, 9.805, 12.683], [5.418, 0.911, 16.111], [8.745, 6.698, 16.217], [8.91, 8.071, 14.672], [5.402, 8.208, 18.068], [2.12, 0.116, 15.794], [0.025, 0.372, 16.612], [0.194, 8.259, 13.604], [6.536, 0.979, 13.539], [3.636, 1.682, 15.241], [8.094, 4.646, 15.718], [6.685, 7.072, 16.071], [8.876, 0.264, 18.457], [10.152, 2.111, 16.009], [2.22, 5.715, 18.312], [2.643, 0.702, 11.716], [9.218, 2.901, 17.645], [3.646, 4.24, 18.568], [3.679, 8.029, 19.933]]}, "structure_after_r2SCAN": {"cell_angstrom": [10.5, 10.5, 29.0], "elements": "Si O O O O Si Si O O O Si O Si O O Si Si O Si Si O O O O O O O Si O O Si O O O O O O O Si O Si Si O O Si O Si O O O O Si O O O O Si O O O Si O O Si O O Si O O Si Si Si O O O O Hf O O Hf Hf O O O O O Hf O O O O O Hf O O O Hf O O O O O O Hf O O Hf Hf Hf O O O O O Hf O O Hf Hf Hf O O Hf O O Hf O O O O Hf Hf O O Hf O Hf O Hf Hf O Hf Hf O Yb Yb O O Yb Yb O O Yb O Yb O O O O O Ta O O O Ta O", "tags": "1111101001001000110101010100110100111100100110101001001000011110010110111121112112111211121211222122111121221212211111122222212121221122221222221111111111111111111111", "positions_angstrom": [[1.691, 5.489, 12.925], [6.973, 9.177, 11.941], [2.917, 8.818, 10.338], [8.908, 8.487, 17.822], [6.71, 3.626, 13.425], [1.683, 9.349, 5.821], [9.181, 6.887, 9.519], [3.358, 4.165, 8.417], [4.925, 0.256, 5.579], [8.71, 8.218, 10.328], [9.61, 0.079, 6.006], [5.833, 0.377, 8.046], [4.0, 1.346, 11.172], [0.012, 7.313, 8.698], [5.95, 8.423, 5.249], [5.747, 9.278, 8.315], [8.462, 2.021, 9.987], [0.612, 4.511, 12.19], [7.364, 8.308, 6.094], [6.382, 2.264, 12.53], [2.105, 6.207, 7.665], [1.026, 6.289, 14.163], [8.967, 1.576, 5.828], [1.169, 2.062, 14.575], [4.511, 8.769, 7.37], [5.71, 8.602, 9.74], [7.072, 8.589, 7.677], [4.584, 9.181, 5.776], [8.646, 0.398, 10.296], [8.835, 2.679, 14.574], [1.116, 0.447, 8.126], [4.807, 2.423, 12.064], [8.209, 4.13, 6.518], [3.106, 8.949, 5.098], [4.06, 7.202, 16.025], [2.207, 6.732, 11.981], [7.29, 2.339, 11.131], [5.03, 0.1, 11.127], [8.014, 2.541, 6.75], [8.266, 6.064, 8.418], [5.518, 7.414, 16.541], [0.682, 6.831, 7.293], [0.907, 7.991, 6.215], [0.843, 9.17, 11.754], [5.522, 9.09, 11.244], [1.533, 2.036, 8.111], [8.506, 9.566, 11.245], [8.243, 2.182, 8.321], [1.335, 4.861, 9.758], [2.145, 10.183, 7.133], [6.48, 2.259, 6.342], [1.872, 9.947, 10.916], [10.131, 0.107, 7.563], [10.202, 5.732, 6.637], [6.69, 2.944, 16.1], [7.892, 6.78, 5.924], [8.597, 5.654, 6.868], [3.987, 2.076, 7.151], [8.492, 9.428, 5.686], [9.521, 5.747, 10.623], [0.035, 4.467, 10.67], [3.671, 6.353, 9.905], [9.724, 3.071, 10.317], [5.31, 1.259, 6.783], [0.48, 10.253, 5.127], [3.644, 1.932, 9.725], [3.064, 2.584, 8.349], [1.146, 10.556, 9.643], [4.621, 7.937, 11.966], [2.675, 5.5, 8.984], [3.336, 7.436, 11.068], [7.504, 3.609, 14.835], [1.905, 8.658, 17.806], [7.393, 3.115, 19.319], [2.004, 9.724, 21.813], [1.979, 3.454, 18.17], [7.276, 9.926, 18.194], [6.026, 6.172, 17.598], [9.002, 9.724, 21.811], [3.742, 9.863, 18.238], [1.903, 7.361, 19.52], [3.754, 9.398, 23.626], [2.059, 0.653, 17.971], [0.812, 3.94, 16.088], [0.335, 0.564, 19.944], [1.999, 1.751, 21.611], [0.25, 4.779, 18.023], [0.255, 5.899, 19.882], [4.011, 5.739, 19.874], [5.503, 4.472, 21.812], [0.17, 3.129, 19.695], [9.004, 4.476, 21.815], [5.616, 7.18, 19.546], [3.998, 10.11, 16.281], [3.752, 1.705, 23.566], [0.252, 6.957, 23.576], [3.754, 0.336, 22.095], [8.741, 5.609, 18.164], [7.253, 6.956, 23.571], [2.004, 4.475, 21.81], [1.631, 8.913, 14.87], [7.158, 0.654, 19.993], [2.907, 4.574, 13.43], [5.525, 2.056, 19.565], [0.256, 4.146, 23.625], [7.166, 5.913, 20.049], [5.503, 8.251, 23.202], [0.252, 0.338, 22.096], [7.206, 4.31, 17.658], [7.252, 4.146, 23.627], [3.69, 3.069, 19.824], [0.252, 9.399, 23.625], [9.001, 1.752, 21.615], [3.768, 0.579, 19.957], [2.624, 3.528, 15.05], [7.202, 10.293, 16.183], [5.507, 0.753, 18.039], [9.044, 2.025, 19.545], [8.914, 7.162, 19.528], [9.002, 8.252, 23.202], [9.004, 7.003, 21.617], [3.754, 6.955, 23.574], [5.502, 3.0, 23.201], [5.5, 1.751, 21.615], [0.252, 1.705, 23.568], [1.944, 1.97, 19.553], [7.251, 9.397, 23.626], [7.238, 8.423, 19.69], [5.501, 6.999, 21.618], [0.163, 8.417, 19.678], [9.003, 3.0, 23.201], [2.002, 8.253, 23.205], [0.147, 6.411, 16.841], [5.355, 3.664, 18.201], [0.253, 5.59, 22.102], [5.504, 9.722, 21.809], [3.754, 5.589, 22.1], [7.254, 1.704, 23.572], [0.177, 9.895, 18.244], [7.254, 5.588, 22.1], [2.002, 7.003, 21.62], [2.003, 3.0, 23.197], [7.254, 0.338, 22.098], [3.753, 4.146, 23.625], [7.583, 9.449, 14.259], [2.003, 7.166, 16.047], [3.603, 4.534, 16.436], [9.14, 9.726, 12.706], [5.535, 1.096, 15.774], [8.693, 6.932, 16.198], [9.206, 8.267, 14.765], [5.537, 8.554, 17.809], [2.17, 0.305, 15.513], [0.079, 0.564, 16.359], [0.286, 8.275, 13.459], [6.502, 1.026, 13.615], [3.695, 1.932, 15.111], [7.885, 4.986, 15.598], [6.669, 7.723, 15.477], [8.966, 0.516, 18.26], [10.216, 2.352, 15.797], [2.2, 5.955, 18.12], [2.64, 0.651, 11.743], [9.312, 3.148, 17.45], [3.584, 4.486, 18.366], [3.749, 8.293, 19.61]]}, "run_times": ["melt and quench of 2 cells with the learned potential PET-MAD, 64 runs (166 atoms): 2,061 to 5,567 s each on 4 vCPUs (AMD EPYC, Intel Xeon).", "r²SCAN relaxation in VASP, 128 runs (166 atoms): 935 to 7,889 s each on 16 vCPUs (AMD EPYC, Intel Xeon).", "HSE06 single point in VASP, 4 runs (166 atoms): 1,552 to 1,945 s each on 16 vCPUs (AMD EPYC)."]}